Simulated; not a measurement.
{"formula": "Co2GaAl", "space_group": "P4/mmm", "property": "surface energy and work function", "of": {"face": "(0 0 1)", "termination": "half a plane of GaAl, with 2 Co at 1.46 Å beneath it as cut"}, "method": {"name": "r²SCAN on a slab", "program": "dft", "known_error": "In our r²SCAN tests on four faces of Fe and Ni, work functions were 0.25 to 1.0 eV too low, and Fe's mean surface energy matched measurement; other magnets' are untested."}, "notes": ["The slab was started in the crystal's magnetic order, and no other was tried at the face.", "The surface stress is rough: in our test on one face of a metal, it went from 0.8 to 1.9 N/m with the mesh and the thickness.", "The moments are sizes, for each element's outermost atoms, however deep those lie. Each is within a sphere whose radius is about 0.4 of its atom's shortest bond, so a change in that bond at the face changes the value by that alone.", "The cut leaves half of one plane on each side, and a face that ends in a whole plane can have very different values.", "The cut breaks 25.3 Co–Al (2.47 Å), 25.3 Co–Ga (2.47 Å) and 12.7 Ga–Al (2.81 Å) bonds per nm², for the two new faces together.", "The slab is bare and stoichiometric. A learned potential (PET-OMat) chose its cut and starting positions, from which r²SCAN relaxed it. A reconstruction may have been missed, and no other thickness was tried.", "The remaining notes are on the crystal's structure and ground state.", "r²SCAN puts the magnetic metals Cr, Fe and Co too low in energy beside many of their compounds, so one that has been made can seem unstable, most of all where that element is among its competing phases.", "r²SCAN can give a metal moments that are too large, or that the real one lacks, and can choose the wrong order."], "caution": "Some of these results are doubtful; see the notes after them.", "values": {"surface_energy_J_per_m2": 2.6, "work_function_eV": 4.44, "tensile_surface_stress_averaged_over_directions_N_per_m": 2.4, "outer_atoms_move_out_from_slab_middle_A": {"Ga": -0.08, "Al": -0.16}, "moment_within_spheres_of_topmost_atoms_μB": {"Co": 1.16}, "their_moment_within_spheres_in_the_crystal_μB": {"Co": 0.71}}, "structure": {"cell": {"a": 3.973, "c": 2.919}, "sites": [["Co", "2e", 0, 0.5, 0.5], ["Ga", "1a", 0, 0, 0], ["Al", "1c", 0.5, 0.5, 0]], "relaxed_in": "r²SCAN", "starting_structure": "a calculated one from the Alexandria database", "slab": {"atoms": 32, "thickness_A": 11.7, "surface_cell": {"a": 5.62, "b": 5.62, "gamma": 90.0}}}, "ground_state": {"method": "r²SCAN", "program": "dft", "energy_above_hull_meV_per_atom": 2, "magnetic_order": "antiferromagnetic"}, "notes_on_the_results": {"notes": ["Those differ slightly, which adds to the error of any difference between the runs, and can by itself fail a check.", "Another cut of this face gives 2.56 J/m², as the mean of its two sides.", "Another cut of this face gives 2.6 J/m²."]}, "run_times": {"this_property": ["The learned potential PET-OMat, first guess at the structure, which DFT may not use (4 atoms): 9 s on 4 vCPUs (AMD EPYC).", "The learned potential PET-OMat, screening and relaxations of candidate slabs, 3 runs (at most 96 atoms): from 19 s (1 face) to 1.9 min (13 faces) on 16 vCPUs, summing to 2.9 min.", "r²SCAN relaxation in a fixed cell, 4 runs (spin-polarised, cell with vacuum): from 40 s (12 atoms, 130 k-points, 5 steps) to 88 s (32 atoms, 49 k-points, 5 steps) on 16 vCPUs (AMD EPYC), summing to 4.7 min.", "r²SCAN single point, 9 runs (spin-polarised): from 15 s (4 atoms, 4,508 k-points) to 3.4 min (32 atoms, 100 k-points, cell with vacuum) on 16 vCPUs (AMD EPYC), summing to 10 min.", "r²SCAN relaxation in a fixed cell (16 atoms, 100 k-points, spin-polarised, cell with vacuum, 7 steps): 7.7 min on 16 vCPUs (AMD EPYC).", "Together these used 6.8 vCPU-hours.", "These runs were for 5 cuts of its faces together."]}}